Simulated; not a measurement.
{"formula": "C30H18F12N6P2RhS6", "space_group": "C2/m", "property": "orbital make-up of the electronic states", "method": {"name": "r²SCAN+rVV10, with Löwdin's projections of the states", "program": "our DFT code", "known_error": "In our tests on 61 crystals, our DFT code and VASP agreed within 0.05 eV on a centre and 1 point on a share nine times in ten, but another choice of orbitals often changes a share by 10 to 60% of itself, and typically moves a centre by 0.1 eV, or by 0.3 for an early metal's d and 0.7 for a metal's p."}, "notes": ["Our DFT code projects the states on free atoms' orbitals, made orthogonal by Löwdin's method, and our own script averages over energy, so counts and shares are approximate.", "A shell's centre is the mean energy of the middle 80% of its filled states, over all its element's atoms, and its marks are the means around their 10% and 90% points. Its count includes its share of the bonds, so a formally empty shell has one too.", "What a shell has below the lowest energy that is counted, as in the 2s bands of N, O and F, is left out, so its count can be short.", "Energies are from the valence-band top, and states are counted down to −12 eV. A shell may have gaps between its marks, so its centre is a mean and needn't be a level. Weight in a distant band can pull a mark far out, and the centre too.", "The shares of the highest filled and the lowest empty state are means over any states that are degenerate with them. Those within 0.3 eV can differ, since a flatter band nearby can outweigh that state.", "The rest of the states lies in shells that aren't named, such as most elements' outer s, or in no orbital, as between the atoms. Most metals' empty p shells aren't projected on, so their neighbours' counts and shares take in part of that weight.", "The remaining notes are on the crystal's structure and ground state.", "Without a U, the gap in r²SCAN+rVV10 of a compound with moments on an open d shell can be several times too narrow.", "r²SCAN+rVV10 can choose the wrong magnetic order, or give one to a crystal that really has none."], "caution": "The crystal's structure or ground state is in some doubt; see the notes after the results.", "structure": {"cell": {"a": 11.188, "b": 20.83, "c": 7.473, "beta": 100.92}, "sites": [["Rh", "2a", 0, 0, 0], ["C", "4i", 0.2719, 0, 0.5967], ["C", "8j", 0.0795, 0.1209, 0.8239], ["C", "8j", 0.1203, 0.0548, 0.3846], ["C", "8j", 0.154, 0.1738, 0.8112], ["C", "8j", 0.1824, 0.3823, 0.0045], ["C", "8j", 0.2199, 0.0573, 0.5274], ["C", "8j", 0.2265, 0.3271, 0.0968], ["C", "8j", 0.2383, 0.0667, 1.0023], ["P", "4h", 0, 0.3355, 0.5], ["N", "4i", 0.0717, 0, 0.3103], ["N", "8j", 0.1185, 0.0691, 0.9285], ["H", "4i", 0.3529, 0, 0.7024], ["H", "8j", 0.0886, 0.3869, 0.9361], ["H", "8j", 0.1174, 0.2139, 0.7262], ["H", "8j", 0.1669, 0.2867, 0.1062], ["H", "8j", 0.2573, 0.1029, 0.5774], ["S", "4i", 0.3049, 0, 0.1274], ["S", "8j", 0.0702, 0.1305, 0.2958], ["F", "8j", 0.0327, 0.2808, 0.3629], ["F", "8j", 0.0308, 0.3905, 0.3626], ["F", "8j", 0.1401, 0.3349, 0.6064]], "relaxed_in": "r²SCAN+rVV10", "starting_structure": "a measured one from the Crystallography Open Database"}, "values": {"filled_shells": {"Rh 4d": {"electrons_per_atom": 7.7, "centre_eV": -2.83, "lower_mark_eV": -6.7, "upper_mark_eV": -1.2}, "C 2p": {"electrons_per_atom": 2.4, "centre_eV": -6.44, "lower_mark_eV": -9.6, "upper_mark_eV": -3.3}, "P 3p": {"electrons_per_atom": 0.8, "centre_eV": -9.62, "lower_mark_eV": -9.7, "upper_mark_eV": -9.3}, "N 2p": {"electrons_per_atom": 3.0, "centre_eV": -6.21, "lower_mark_eV": -9.5, "upper_mark_eV": -3.4}, "H 1s": {"electrons_per_atom": 0.6, "centre_eV": -7.41, "lower_mark_eV": -9.7, "upper_mark_eV": -5.2}, "S 3p": {"electrons_per_atom": 3.7, "centre_eV": -4.7, "lower_mark_eV": -8.4, "upper_mark_eV": -1.8}, "F 2p": {"electrons_per_atom": 5.4, "centre_eV": -6.36, "lower_mark_eV": -9.3, "upper_mark_eV": -4.5}}, "shares_within_0.3_eV_of_the_valence_band_top_percent": {"Rh 4d": 47, "N 2p": 23, "C 2p": 13, "S 3p": 3, "H 1s": 1, "the rest": 12}, "shares_within_0.3_eV_of_the_conduction_band_bottom_percent": {"C 2p": 59, "N 2p": 23, "Rh 4d": 7, "S 3p": 2, "the rest": 8}, "shares_of_the_highest_filled_state_percent": {"Rh 4d": 47, "N 2p": 24, "C 2p": 12, "S 3p": 3, "H 1s": 1, "the rest": 13}, "shares_of_the_lowest_empty_state_percent": {"C 2p": 68, "N 2p": 23, "S 3p": 1, "the rest": 8}, "other_spins_edge_below_the_valence_band_top_eV": 1.38, "other_spins_edge_above_the_conduction_band_bottom_eV": 0.01, "top_and_bottom_have_opposite_spins": false}, "ground_state": {"method": "r²SCAN+rVV10", "program": "our DFT code", "energy_above_hull_meV_per_atom": 256, "magnetic_order": "ferromagnetic", "kind_of_order_is_decided_in_this_method": false}, "notes_on_the_results": {"notes": ["The remaining notes are on the crystal's structure and ground state.", "The magnetic order is undecided, since the lowest states are too close to rank with confidence. The spins lie 7.5 Å or more apart and hardly couple, so they would be paramagnetic at all but the lowest temperatures.", "The ground state leaves out spin–orbit coupling, which is strong on Rh, and can change or remove the moments, and with them the order and any gap."]}, "run_times": {"this_property": ["Our DFT code, r²SCAN+rVV10 single point with density of states (75 atoms, 36 k-points, 288-point k-mesh for the density of states, spin-polarised): 14 min on 16 vCPUs (Intel Xeon)."]}}